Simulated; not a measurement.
{"formula": "InTi3S6", "space_group": "P-3m1", "property": "Bader charges", "method": {"name": "r²SCAN+rVV10, with Bader's analysis of the density", "program": "our DFT code", "known_error": "In our tests on over 100 crystals, our DFT code's and VASP's mean charges of an element differed by 0.01 e in the median, and by about 0.3 e at most, in perchlorates, where our DFT code's match a calculation with all the electrons."}, "notes": ["Sites are numbered by element in the order of the structure's list, and are given only where an element's atoms differ by 0.05 e or more.", "A Bader charge is not an oxidation state: in a salt it's usually smaller, and in an alloy it also counts how the atoms share the space.", "Our own script averages the atoms' charges, and gives any maximum of the density on a bond between two like atoms of a non-metal or metalloid to those atoms.", "Electrons between the atoms, as in an electride, count as an atom's unless the density has a maximum there."], "caution": "The crystal's structure or ground state is in some doubt; see the notes after the results.", "values": {"mean_charges_e": {"In": 0.46, "Ti": 1.83, "S": -0.99}, "charges_of_unlike_sites_e": {"S1": -1.1, "S2": -0.93, "S3": -0.94}, "mean_basin_volumes_Å3": {"In": 26.0, "Ti": 8.7, "S": 24.1}}, "structure": {"cell": {"a": 3.404, "c": 19.628}, "sites": [["In", "1a", 0, 0, 0], ["Ti", "1b", 0, 0, 0.5], ["Ti", "2c", 0, 0, 0.2093], ["S", "2d", "1/3", "2/3", 0.1348], ["S", "2d", "1/3", "2/3", 0.4282], ["S", "2d", "1/3", "2/3", 0.7201]], "relaxed_in": "r²SCAN+rVV10", "starting_structure": "a calculated one, made by putting other elements into a structure from the Materials Project or the Crystallography Open Database and relaxing it with the learned potential PET-OMat"}, "ground_state": {"method": "r²SCAN+rVV10", "program": "our DFT code", "energy_above_hull_meV_per_atom": 62, "magnetic_order": "none"}, "notes_on_the_results": {"notes": ["The remaining notes are on the crystal's structure and ground state.", "The crystal's relaxation moved far from the starting structure."]}, "run_times": {"this_property": ["Our DFT code, r²SCAN+rVV10 single point with Bader charges (10 atoms, 450 k-points): 54 s on 4 vCPUs (Intel Xeon)."]}}